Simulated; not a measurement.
{"formula": "BaTa2O3(PO4)2", "space_group": "R-3m", "property": "Bader charges", "method": {"name": "r²SCAN, with Bader's analysis of the density", "program": "our DFT code", "known_error": "In our tests on over 100 crystals, our DFT code's and VASP's mean charges of an element differed by 0.01 e in the median, and by about 0.3 e at most, in perchlorates, where our DFT code's match a calculation with all the electrons."}, "notes": ["Sites are numbered by element in the order of the structure's list, and are given only where an element's atoms differ by 0.05 e or more.", "A Bader charge is not an oxidation state: in a salt it's usually smaller, and in an alloy it also counts how the atoms share the space.", "Our own script averages the atoms' charges, and gives any maximum of the density on a bond between two like atoms of a non-metal or metalloid to those atoms.", "The values leave out spin–orbit coupling.", "The remaining notes are on the crystal's structure and ground state.", "In a wide-gap oxide of Ti, V, Nb, Ta, Mo or W, the gap in r²SCAN is typically 0 to 15% below the measured edge of absorption, by our tests."], "values": {"mean_charges_e": {"Ba": 1.72, "Ta": 3.13, "P": 3.89, "O": -1.43}, "charges_of_unlike_sites_e": {"O1": -1.57, "O2": -1.16, "O3": -1.52}, "mean_basin_volumes_Å3": {"Ba": 25.1, "Ta": 9.0, "P": 2.8, "O": 16.3}}, "structure": {"cell": {"a": 5.29, "c": 29.153}, "sites": [["Ba", "3a", 0, 0, 0], ["Ta", "6c", 0, 0, 0.1292], ["P", "6c", 0, 0, 0.3997], ["O", "6c", 0, 0, 0.3481], ["O", "9d", 0.5, 0, 0.5], ["O", "18h", 0.1588, 0.8412, 0.5819]], "relaxed_in": "r²SCAN", "starting_structure": "a calculated one, made by putting other elements into a structure from the Materials Project or the Crystallography Open Database and relaxing it with the learned potential PET-OMat"}, "ground_state": {"method": "r²SCAN", "program": "our DFT code", "energy_above_hull_meV_per_atom": 0, "magnetic_order": "none"}, "notes_on_the_results": {"notes": ["The basins leave out 3% of the cell, where the density is under 0.001 electrons per bohr³."]}, "run_times": {"this_property": ["Our DFT code, r²SCAN single point with Bader charges (16 atoms, 196 k-points): 27 s on 4 vCPUs (AMD EPYC)."]}}